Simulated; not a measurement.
{"formula": "MgPdSi", "space_group": "P2_1/c", "property": "surface energy and work function", "of": {"face": "(0 1 0)", "termination": "MgPdSi, with MgPdSi at 1.17 Å beneath it as cut"}, "method": {"name": "r²SCAN on a slab", "program": "dft", "known_error": "In our r²SCAN tests, work functions were 0.2 eV too low on average and up to 0.7 (37 faces of 16 crystals), and five elements' mean surface energies within 21% of measurement; compounds' are untested."}, "notes": ["The surface stress is rough: in our test on one face of a metal, it went from 0.8 to 1.9 N/m with the mesh and the thickness.", "The cut breaks 16.0 Mg–Pd (2.89 to 3.02 Å), 16.0 Mg–Si (2.83 to 2.92 Å) and 5.3 Pd–Si (2.35 Å) bonds per nm², for the two new faces together.", "The slab is bare and stoichiometric. A learned potential (PET-OMat) chose its cut and starting positions, from which r²SCAN relaxed it. A reconstruction may have been missed, and no other thickness was tried."], "values": {"surface_energy_J_per_m2": 1.16, "work_function_eV": 4.23, "tensile_surface_stress_averaged_over_directions_N_per_m": 1.1, "outer_atoms_move_out_from_slab_middle_A": {"Pd": -0.31, "Mg": -0.14, "Si": 0.0}}, "structure": {"cell": {"a": 5.57, "b": 5.237, "c": 7.414, "beta": 114.52}, "sites": [["Mg", "4e", 0.2052, 0.1156, 0.3838], ["Pd", "4e", 0.3882, 0.6055, 0.299], ["Si", "4e", 0.1926, 0.6135, 0.5294]], "relaxed_in": "r²SCAN", "starting_structure": "a guess, made by putting other elements into another crystal's structure, and relaxing or resizing it with learned potentials", "slab": {"atoms": 24, "thickness_A": 10.5, "surface_cell": {"a": 5.57, "b": 7.19, "gamma": 69.7}}}, "ground_state": {"method": "r²SCAN", "program": "dft", "energy_above_hull_meV_per_atom": 17, "magnetic_order": "none"}, "run_times": {"this_property": ["The learned potential PET-OMat, first guess at the structure, which DFT may not use (12 atoms): 11 s on 4 vCPUs (AMD EPYC).", "The learned potential PET-OMat, screening and relaxations of candidate slabs, 3 runs (at most 112 atoms): from 70 s (1 face) to 6.9 min (16 faces) on 16 vCPUs (AMD EPYC), summing to 9.3 min.", "r²SCAN relaxation in a fixed cell, 6 runs (cell with vacuum): from 25 s (36 atoms, 35 k-points, 4 steps) to 1.9 min (48 atoms, 28 k-points, 4 steps) on 16 vCPUs, summing to 7.0 min.", "r²SCAN single point, 10 runs: from 35 s (24 atoms, 600 k-points) to 3.1 min (48 atoms, 60 k-points, cell with vacuum) on 16 vCPUs, summing to 12 min.", "Together these used 7.5 vCPU-hours.", "These runs were for 6 cuts of its faces together."]}}